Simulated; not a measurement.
{"formula": "Cr2ZrTaO8", "space_group": "Cmmm", "property": "Bader charges", "method": {"name": "r²SCAN+U (U = 1 eV on Cr), with Bader's analysis of the density", "program": "our DFT code", "known_error": "In our tests on over 100 crystals, our DFT code's and VASP's mean charges of an element differed by 0.01 e in the median, and by about 0.3 e at most, in perchlorates, where our DFT code's match a calculation with all the electrons."}, "notes": ["Sites are numbered by element in the order of the structure's list, and are given only where an element's atoms differ by 0.05 e or more.", "A Bader charge is not an oxidation state: in a salt it's usually smaller, and in an alloy it also counts how the atoms share the space.", "Our own script averages the atoms' charges, and gives any maximum of the density on a bond between two like atoms of a non-metal or metalloid to those atoms.", "Electrons between the atoms, as in an electride, count as an atom's unless the density has a maximum there.", "The values leave out spin–orbit coupling.", "The remaining notes are on the crystal's structure and ground state.", "r²SCAN+U can choose the wrong magnetic order, or give one to a crystal that really has none."], "caution": "The crystal's structure or ground state is in some doubt; see the notes after the results.", "values": {"mean_charges_e": {"Cr": 2.01, "Zr": 2.7, "Ta": 3.03, "O": -1.22}, "charges_of_unlike_sites_e": {"O1": -1.19, "O2": -1.19, "O3": -1.25}, "mean_basin_volumes_Å3": {"Cr": 7.5, "Zr": 9.9, "Ta": 8.9, "O": 12.3}}, "structure": {"cell": {"a": 6.554, "b": 6.544, "c": 6.169}, "sites": [["Cr", "4k", 0, 0, 0.2503], ["Zr", "2b", 0.5, 0, 0], ["Ta", "2c", 0.5, 0, 0.5], ["O", "4g", 0.1835, 0, 0], ["O", "4h", 0.1935, 0, 0.5], ["O", "8n", 0, 0.2989, 0.2623]], "relaxed_in": "r²SCAN+U (U = 1 eV on Cr)", "starting_structure": "a calculated one from the Alexandria database"}, "ground_state": {"method": "r²SCAN+U", "program": "our DFT code", "energy_above_hull_meV_per_atom": 71, "magnetic_order": "ferromagnetic"}, "notes_on_the_results": {"notes": ["The remaining notes are on the crystal's structure and ground state.", "The ground state's Fermi level lies about 0.6 eV below a gap of about 1.0 eV, with 1 hole between them for every 12 atoms.", "The crystal comes out as a metal with its U, which suits insulators: a U favours moments, and an order of charges or orbitals that would open a gap can be missed."]}, "run_times": {"this_property": ["Our DFT code, r²SCAN+U single point with Bader charges (12 atoms, 640 k-points, spin-polarised): 31 s on 16 vCPUs (AMD EPYC)."]}}